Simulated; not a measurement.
{"material": "amorphous SiO₂/largely crystalline HfO₂ with an oxide layer of 75% Lu and 25% Ba", "family": "dipole layers between amorphous silica and largely crystalline hafnia", "design": {"dopant": "Lu", "codopant": "Ba", "share": 25}, "added_cations_1e14_per_cm2": {"Ba": 1.81, "Lu": 5.44}, "method": "Learned potentials made this structure. NEP89 quenched the two films, and PET-MAD relaxed them, and then, with every mass set to 25 u, melted the middle of the stack at 5000 K, held it at 3200 K for 4.5 ps, cooled it to 1400 K in 9 ps and then to 100 K, and relaxed it. r²SCAN at 500 eV (PAW, Γ point, dipole correction) then relaxed it for up to 12 steps, towards 0.12 eV/Å. Atoms tagged 0 stayed where the potentials put them, and those tagged 2 moved as one body. The undoped stacks' and crystalline oxides' values were calculated beforehand in the DFT code, with the same PAW files. A threshold shift is the vacuum step of a blank, which is the same stack with a layer of HfO₂, less this stack's.", "check_against_measurements": "This method missed its check: for six elements, differences between mean shifts were 0.32 V off, where 0.25 was allowed and predicting no change gives 0.44. That supports a large change's direction, and not its size. The other quantities are unchecked. No measured shift was compared for Ba. No measured shift was compared for Lu.", "limits": "There is no silicon channel, gate metal or fixed charge, and the layer was put at the interface by hand. The potentials have no explicit long-range electrostatics. PET-MAD's energies favour large dipoles more than r²SCAN's do, so it probably exaggerates differences between layers. The slab's free faces can set its gap. The melt's height is fixed by an assumed volume for each oxide, which the added thickness mostly repeats.", "note": "This is one small glass. Its step scatters from glass to glass by 0.6 to 1.2 V, depending on the layer, so only the mean of many is a prediction. A state's shares are as the DFT code divides it among the atoms, and another division would give other shares.", "zero_of_the_shifts": "The blank only adds HfO₂ to HfO₂, which should shift nothing, yet its vacuum step lies 0.26 ± 0.05 V from that of the stack with no layer, for an unknown cause. So the zero of these shifts is unsure by about that much, and those from the blank were mostly more negative than the measured ones.", "threshold_shift_of_all_cells_V": {"mean": -0.548, "standard_error": 0.073, "cells": 128, "mean_from_the_stack_with_no_layer": -0.284}, "r2SCAN": {"vacuum_step_hafnia_less_silica_eV": -1.274, "slab_gap_eV": 3.943, "highest_filled_state_shares": {"O": 0.88, "Si": 0.03, "Hf": 0.0, "Lu": 0.08, "Ba": 0.01}, "lowest_empty_state_shares": {"O": 0.43, "Si": 0.0, "Hf": 0.57, "Lu": 0.0, "Ba": 0.0}, "threshold_shift_V": 0.726, "largest_force_left_eV_per_angstrom": 0.073, "dopants": {"Ba": {"effective_coordination_number": 7.13, "oxygen_bond_angstrom": 2.75, "share_of_its_oxygens_on_Si": 0.6, "share_of_its_oxygens_on_Hf": 0.4}, "Lu": {"effective_coordination_number": 5.04, "oxygen_bond_angstrom": 2.189, "share_of_its_oxygens_on_Si": 0.62, "share_of_its_oxygens_on_Hf": 0.5}}, "Si_O_Si_bridges": 39, "oxygens_on_one_Si": 18, "O_O_bonds": 0}, "structure_from_the_learned_potentials": {"cell_angstrom": [10.5, 10.5, 29.0], "elements": "O O Si Si O O O O O Si O O O Si Si Si O O Si O Si O O Si O Si O Si O O O O O O O Si Si O Si O Si Si Si O O O Si Si O Si O O O O Si O O Si O O O O O O Si O O O O O Si O Hf O O O O Hf Hf Hf O O O O O Hf O Hf O Hf O O O O Hf Hf O O Hf O O O Hf Hf Hf O O O O Hf O O Hf O O Hf Hf O O O O O O O O Hf O Hf O O O O Hf O O O Hf Hf O Hf O O Hf O Lu Lu O Lu Lu O O O O O O Ba O O Lu O O Ba Lu", "tags": "0101110001010011111010110011101101100000001000010100000110111011010100112212122211112121211122221212111212221122211211221221111211121221222112121111111111111111111", "positions_angstrom": [[4.548, 9.423, 6.225], [9.66, 3.566, 9.374], [1.286, 8.733, 8.834], [1.528, 1.76, 9.929], [1.48, 9.164, 16.871], [3.044, 1.064, 10.22], [8.358, 1.677, 8.395], [8.595, 7.397, 7.688], [8.01, 4.345, 7.5], [4.873, 6.877, 10.117], [7.079, 8.586, 5.735], [0.538, 1.031, 10.964], [4.397, 6.359, 8.612], [4.321, 5.8, 7.115], [7.413, 8.258, 11.03], [4.129, 2.271, 15.216], [10.075, 9.537, 12.421], [4.616, 3.108, 10.704], [9.244, 4.659, 10.493], [0.946, 1.65, 8.377], [9.368, 7.341, 9.089], [2.76, 8.645, 8.146], [5.815, 1.156, 9.596], [1.264, 4.067, 11.874], [8.089, 6.135, 5.509], [7.242, 4.876, 6.156], [6.054, 8.042, 10.086], [4.361, 1.948, 9.695], [3.81, 6.43, 14.733], [6.336, 0.711, 5.253], [7.581, 6.902, 11.937], [3.746, 7.442, 11.135], [6.229, 2.314, 7.292], [7.185, 9.52, 11.996], [10.482, 4.965, 11.483], [0.662, 1.818, 6.766], [0.393, 9.435, 6.159], [3.767, 2.085, 8.227], [6.037, 2.273, 5.695], [2.039, 2.406, 6.19], [8.977, 3.139, 7.964], [6.831, 1.205, 8.293], [0.844, 10.075, 11.657], [0.237, 0.528, 5.86], [6.647, 10.227, 7.672], [4.456, 2.57, 5.554], [3.451, 2.866, 6.81], [4.827, 7.717, 14.981], [1.895, 8.942, 5.717], [10.427, 2.362, 14.184], [9.952, 2.892, 6.681], [6.951, 3.549, 5.183], [3.434, 4.455, 7.092], [9.718, 8.455, 5.566], [8.378, 7.651, 6.101], [1.724, 3.277, 10.514], [10.247, 3.488, 15.385], [3.227, 8.516, 6.572], [5.492, 2.598, 16.05], [10.14, 2.511, 17.776], [9.098, 1.679, 13.704], [3.613, 6.975, 6.245], [2.438, 5.053, 12.438], [5.594, 5.585, 10.831], [6.135, 9.835, 6.175], [8.862, 5.962, 9.679], [0.512, 7.299, 9.01], [7.926, 4.31, 11.35], [0.296, 9.447, 7.772], [5.799, 5.492, 6.549], [6.867, 5.44, 11.898], [1.384, 9.264, 10.327], [1.359, 10.44, 22.287], [5.194, 8.694, 21.808], [7.705, 4.552, 17.841], [10.491, 10.444, 23.76], [7.23, 8.905, 17.958], [9.196, 1.689, 23.387], [1.358, 6.94, 22.286], [9.196, 8.688, 23.39], [4.268, 2.253, 13.623], [2.408, 6.786, 18.143], [4.685, 1.947, 18.684], [1.995, 1.526, 18.337], [5.239, 6.943, 23.766], [9.727, 4.871, 16.834], [8.051, 10.439, 23.816], [8.221, 4.929, 19.769], [2.471, 1.69, 22.003], [1.355, 5.314, 19.386], [9.97, 5.459, 18.83], [1.387, 0.016, 20.161], [10.492, 6.942, 23.76], [8.051, 3.44, 23.814], [3.944, 8.688, 23.391], [6.608, 6.94, 22.292], [5.036, 8.312, 16.5], [10.444, 5.196, 21.803], [0.131, 7.864, 16.035], [7.719, 1.69, 22.004], [0.718, 5.972, 15.982], [10.071, 8.44, 18.565], [7.596, 1.611, 19.699], [1.359, 3.44, 22.286], [8.378, 8.878, 19.58], [8.05, 6.939, 23.817], [5.24, 10.442, 23.765], [7.72, 5.191, 22.003], [2.963, 3.333, 15.7], [3.367, 0.952, 19.688], [7.722, 8.689, 22.004], [5.24, 3.442, 23.766], [3.943, 5.189, 23.392], [6.873, 10.099, 15.314], [1.43, 3.424, 20.193], [3.944, 1.688, 23.393], [7.429, 8.236, 16.005], [7.524, 6.926, 20.06], [10.444, 8.694, 21.804], [5.193, 5.194, 21.809], [1.398, 7.123, 20.252], [10.491, 3.441, 23.758], [2.798, 3.441, 23.814], [9.08, 3.082, 20.078], [3.561, 9.656, 18.997], [0.183, 1.799, 19.592], [6.607, 3.549, 20.022], [6.608, 10.439, 22.293], [6.787, 10.332, 20.206], [1.453, 4.303, 17.604], [8.816, 6.657, 16.423], [2.799, 10.439, 23.815], [1.322, 2.441, 16.718], [10.444, 1.695, 21.801], [2.472, 8.69, 22.0], [9.203, 0.368, 19.578], [9.195, 5.19, 23.388], [6.607, 3.44, 22.292], [5.192, 1.695, 21.808], [5.863, 3.481, 17.861], [2.136, 10.014, 12.654], [2.798, 6.94, 23.813], [1.572, 8.695, 18.876], [2.471, 5.19, 22.002], [5.702, 0.298, 16.873], [4.4, 4.034, 12.493], [9.161, 8.927, 15.195], [8.479, 10.212, 13.581], [2.629, 7.252, 12.983], [6.152, 4.855, 13.185], [0.865, 3.019, 13.035], [4.017, 8.78, 14.026], [0.922, 1.284, 15.028], [1.266, 8.071, 14.415], [3.752, 0.773, 15.802], [4.975, 7.402, 19.013], [8.716, 8.472, 10.06], [6.348, 7.378, 14.575], [2.233, 9.978, 14.835], [4.637, 4.997, 17.721], [7.104, 1.657, 17.841], [4.686, 10.217, 11.956], [2.916, 5.461, 16.462]]}, "structure_after_r2SCAN": {"cell_angstrom": [10.5, 10.5, 29.0], "elements": "O O Si Si O O O O O Si O O O Si Si Si O O Si O Si O O Si O Si O Si O O O O O O O Si Si O Si O Si Si Si O O O Si Si O Si O O O O Si O O Si O O O O O O Si O O O O O Si O Hf O O O O Hf Hf Hf O O O O O Hf O Hf O Hf O O O O Hf Hf O O Hf O O O Hf Hf Hf O O O O Hf O O Hf O O Hf Hf O O O O O O O O Hf O Hf O O O O Hf O O O Hf Hf O Hf O O Hf O Lu Lu O Lu Lu O O O O O O Ba O O Lu O O Ba Lu", "tags": "0101110001010011111010110011101101100000001000010100000110111011010100112212122211112121211122221212111212221122211211221221111211121221222112121111111111111111111", "positions_angstrom": [[4.548, 9.423, 6.225], [9.706, 3.538, 9.346], [1.286, 8.733, 8.834], [1.521, 1.676, 9.913], [1.651, 8.67, 16.799], [3.036, 0.984, 10.179], [8.358, 1.677, 8.395], [8.595, 7.397, 7.688], [8.01, 4.345, 7.5], [4.89, 6.782, 10.117], [7.079, 8.586, 5.735], [0.521, 0.938, 10.935], [4.397, 6.359, 8.612], [4.321, 5.8, 7.115], [7.429, 8.131, 11.069], [4.268, 1.894, 15.062], [10.087, 9.44, 12.429], [4.543, 3.05, 10.758], [9.27, 4.59, 10.486], [0.946, 1.65, 8.377], [9.373, 7.306, 9.09], [2.76, 8.645, 8.146], [5.812, 1.158, 9.591], [1.264, 3.893, 11.857], [8.089, 6.135, 5.509], [7.242, 4.876, 6.156], [6.062, 7.958, 10.126], [4.34, 1.916, 9.704], [3.886, 6.118, 14.597], [6.336, 0.711, 5.253], [7.599, 6.736, 11.911], [3.726, 7.334, 11.09], [6.229, 2.314, 7.292], [7.186, 9.362, 12.066], [10.475, 4.816, 11.544], [0.662, 1.818, 6.766], [0.393, 9.435, 6.159], [3.767, 2.085, 8.227], [6.037, 2.273, 5.695], [2.039, 2.406, 6.19], [8.977, 3.139, 7.964], [6.831, 1.205, 8.293], [0.843, 9.999, 11.659], [0.237, 0.528, 5.86], [6.647, 10.227, 7.672], [4.456, 2.57, 5.554], [3.451, 2.866, 6.81], [4.867, 7.432, 14.845], [1.895, 8.942, 5.717], [10.538, 2.111, 14.141], [9.952, 2.892, 6.681], [6.951, 3.549, 5.183], [3.434, 4.455, 7.092], [9.718, 8.455, 5.566], [8.378, 7.651, 6.101], [1.708, 3.196, 10.46], [10.477, 3.251, 15.316], [3.227, 8.516, 6.572], [5.599, 2.09, 15.976], [10.433, 2.014, 17.586], [9.142, 1.522, 13.724], [3.613, 6.975, 6.245], [2.461, 4.833, 12.429], [5.598, 5.484, 10.799], [6.135, 9.835, 6.175], [8.934, 5.908, 9.679], [0.512, 7.299, 9.01], [7.921, 4.188, 11.257], [0.296, 9.447, 7.772], [5.799, 5.492, 6.549], [6.856, 5.282, 11.851], [1.416, 9.218, 10.33], [1.427, 9.765, 22.131], [5.261, 8.019, 21.652], [7.882, 4.003, 17.749], [10.558, 9.769, 23.604], [7.423, 8.221, 17.848], [9.264, 1.014, 23.231], [1.426, 6.265, 22.13], [9.264, 8.013, 23.234], [4.551, 1.789, 13.492], [2.784, 6.317, 18.183], [4.772, 1.452, 18.58], [2.145, 0.921, 18.2], [5.307, 6.268, 23.61], [9.709, 4.497, 16.684], [8.118, 9.764, 23.66], [8.457, 4.275, 19.688], [2.538, 1.015, 21.847], [1.588, 4.669, 19.283], [10.194, 4.739, 18.685], [1.524, -0.628, 20.012], [10.559, 6.268, 23.604], [8.118, 2.765, 23.658], [4.011, 8.014, 23.235], [6.675, 6.265, 22.136], [5.092, 7.969, 16.383], [10.511, 4.521, 21.647], [0.183, 7.467, 16.008], [7.786, 1.015, 21.848], [0.873, 5.607, 16.29], [10.26, 7.799, 18.34], [7.734, 0.943, 19.561], [1.426, 2.765, 22.13], [8.593, 8.215, 19.418], [8.118, 6.264, 23.661], [5.307, 9.767, 23.609], [7.787, 4.516, 21.847], [3.171, 3.082, 15.334], [3.484, 0.423, 19.604], [7.789, 8.014, 21.848], [5.307, 2.767, 23.61], [4.01, 4.514, 23.236], [6.901, 9.755, 15.292], [1.542, 2.758, 20.072], [4.011, 1.014, 23.237], [7.5, 7.869, 15.843], [7.765, 6.273, 19.932], [10.512, 8.019, 21.648], [5.26, 4.52, 21.653], [1.402, 6.477, 20.11], [10.558, 2.766, 23.602], [2.866, 2.766, 23.658], [9.231, 2.391, 19.895], [3.775, 9.161, 18.878], [0.319, 1.155, 19.358], [6.774, 2.916, 19.897], [6.676, 9.764, 22.137], [6.935, 9.659, 20.058], [2.109, 3.705, 17.632], [8.852, 6.214, 16.134], [2.866, 9.765, 23.659], [1.654, 2.025, 16.621], [10.511, 1.02, 21.645], [2.54, 8.015, 21.844], [9.347, -0.28, 19.328], [9.263, 4.515, 23.232], [6.675, 2.765, 22.136], [5.26, 1.02, 21.652], [6.03, 2.96, 17.784], [2.136, 9.917, 12.645], [2.865, 6.265, 23.657], [1.801, 8.087, 18.753], [2.538, 4.515, 21.846], [5.612, -0.149, 16.813], [4.402, 3.756, 12.655], [9.239, 8.636, 15.184], [8.488, 10.048, 13.649], [2.637, 6.957, 12.905], [6.19, 4.631, 13.136], [0.943, 2.768, 12.961], [4.009, 8.513, 13.959], [0.999, 0.981, 14.915], [1.26, 7.682, 14.342], [3.642, 0.522, 15.752], [5.252, 6.929, 18.875], [8.708, 8.402, 10.087], [6.373, 7.112, 14.39], [2.21, 9.627, 14.757], [4.947, 4.556, 17.528], [7.176, 1.071, 17.735], [4.65, 9.967, 11.801], [3.162, 5.103, 16.406]]}, "run_times": ["melt and quench of 2 cells with the learned potential PET-MAD, 64 runs (163 atoms): 1,997 to 6,034 s each on 4 vCPUs (AMD EPYC, Intel Xeon).", "r²SCAN relaxation, 128 runs (163 atoms): 150 to 2,032 s each on 16 vCPUs (AMD EPYC, Intel Xeon).", "HSE06 single point, 4 runs (163 atoms): 460 to 1,134 s each on 16 vCPUs (AMD EPYC, Intel Xeon)."]}